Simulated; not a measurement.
{"material": "amorphous SiO₂/largely crystalline HfO₂ with an oxide layer of 75% Ac and 25% Y", "family": "dipole layers between amorphous silica and largely crystalline hafnia", "design": {"dopant": "Y", "codopant": "Ac", "share": 75}, "added_cations_1e14_per_cm2": {"Ac": 5.44, "Y": 1.81}, "method": "Learned potentials made this structure. NEP89 quenched the two films, and PET-MAD relaxed them, and then, with every mass set to 25 u, melted the middle of the stack at 5000 K, held it at 3200 K for 4.5 ps, cooled it to 1400 K in 9 ps and then to 100 K, and relaxed it. r²SCAN at 500 eV (PAW, Γ point, dipole correction) then relaxed it for up to 12 steps, towards 0.12 eV/Å. Atoms tagged 0 stayed where the potentials put them, and those tagged 2 moved as one body. The undoped stacks' and crystalline oxides' values were calculated beforehand in the DFT code, with the same PAW files. A threshold shift is the vacuum step of a blank, which is the same stack with a layer of HfO₂, less this stack's.", "check_against_measurements": "This method missed its check: for six elements, differences between mean shifts were 0.32 V off, where 0.25 was allowed and predicting no change gives 0.44. That supports a large change's direction, and not its size. The other quantities are unchecked. No measured shift was compared for Ac. Measured with Y alone, in other stacks: −0.14 V for 0.1 nm of its oxide, and −0.22 V for 0.7 nm (Zheng et al., IEEE Transactions on Electron Devices, 2022).", "limits": "There is no silicon channel, gate metal or fixed charge, and the layer was put at the interface by hand. The potentials have no explicit long-range electrostatics. PET-MAD's energies favour large dipoles more than r²SCAN's do, so it probably exaggerates differences between layers. The slab's free faces can set its gap. The melt's height is fixed by an assumed volume for each oxide, which the added thickness mostly repeats.", "note": "This is one small glass. Its step scatters from glass to glass by 0.6 to 1.2 V, depending on the layer, so only the mean of many is a prediction. A state's shares are as the DFT code divides it among the atoms, and another division would give other shares.", "zero_of_the_shifts": "The blank only adds HfO₂ to HfO₂, which should shift nothing, yet its vacuum step lies 0.26 ± 0.05 V from that of the stack with no layer, for an unknown cause. So the zero of these shifts is unsure by about that much, and those from the blank were mostly more negative than the measured ones.", "threshold_shift_of_all_cells_V": {"mean": -0.555, "standard_error": 0.07, "cells": 128, "mean_from_the_stack_with_no_layer": -0.291}, "r2SCAN": {"vacuum_step_hafnia_less_silica_eV": -1.843, "slab_gap_eV": 3.815, "highest_filled_state_shares": {"O": 0.89, "Si": 0.03, "Hf": 0.0, "Ac": 0.06, "Y": 0.01}, "lowest_empty_state_shares": {"O": 0.4, "Si": 0.0, "Hf": 0.6, "Ac": 0.0, "Y": 0.0}, "threshold_shift_V": 0.183, "largest_force_left_eV_per_angstrom": 0.064, "dopants": {"Ac": {"effective_coordination_number": 5.37, "oxygen_bond_angstrom": 2.507, "share_of_its_oxygens_on_Si": 0.48, "share_of_its_oxygens_on_Hf": 0.52}, "Y": {"effective_coordination_number": 5.18, "oxygen_bond_angstrom": 2.266, "share_of_its_oxygens_on_Si": 0.36, "share_of_its_oxygens_on_Hf": 0.45}}, "Si_O_Si_bridges": 42, "oxygens_on_one_Si": 12, "O_O_bonds": 0}, "structure_from_the_learned_potentials": {"cell_angstrom": [10.5, 10.5, 30.0], "elements": "O O O O O O Si O O O O Si O Si O O O O O O Si Si O O O Si O O Si Si O O Si O O O Si Si O O O Si O Si O Si O O O O O Si Si Si O O Si Si O Si O Si O Si O O O Si O O O Si O Hf Hf O O Hf O Hf Hf O O Hf O O Hf O O O O O Hf Hf Hf O O O O O O Hf O Hf O O O Hf O Hf O Hf Hf Hf O O Hf O O O O O O Hf O O O O O O O O Hf O O O Hf Hf O O Hf Hf O O O O Ac O Y O O O Y O O Ac Ac Ac O O Ac O O Ac", "tags": "01110010100100101010101110010100001011001011010001100111001001001101110112221122112222222111111122212222122211122111112121111222112112212122211111111111111111111111", "positions_angstrom": [[5.513, 0.102, 5.635], [10.102, 0.848, 10.196], [0.393, 4.126, 14.006], [5.75, 6.998, 10.609], [1.048, 9.253, 6.399], [4.401, 6.578, 8.524], [4.368, 3.45, 9.766], [0.268, 1.223, 5.594], [6.781, 2.128, 11.942], [9.171, 1.807, 7.58], [7.974, 6.078, 5.466], [3.775, 1.824, 15.375], [6.774, 4.021, 6.444], [9.333, 6.546, 8.208], [8.527, 1.754, 15.146], [2.059, 8.61, 8.713], [1.249, 7.624, 11.025], [5.366, 3.629, 8.526], [9.604, 6.511, 9.818], [2.837, 3.448, 9.086], [4.944, 7.779, 9.459], [8.251, 4.642, 6.245], [4.78, 4.543, 10.917], [7.209, 7.81, 14.782], [4.422, 1.954, 16.901], [6.03, 10.327, 8.65], [4.247, 4.987, 6.482], [6.36, 0.191, 10.164], [10.263, 1.562, 8.733], [5.016, 10.227, 13.821], [8.074, 7.434, 7.653], [4.642, 2.486, 6.227], [9.298, 1.867, 5.96], [9.106, 3.44, 5.523], [0.418, 0.723, 12.856], [2.879, 0.58, 6.134], [5.69, 1.21, 11.269], [9.893, 5.427, 13.912], [4.71, 0.629, 8.109], [7.489, 8.835, 5.539], [3.733, 0.292, 14.732], [4.408, 0.924, 6.519], [6.301, 0.322, 14.554], [0.818, 0.917, 11.325], [7.22, 0.104, 7.596], [4.978, 5.997, 11.653], [5.75, 8.758, 8.412], [9.016, 5.047, 7.634], [2.831, 7.26, 6.578], [1.567, 2.374, 11.165], [4.852, 0.296, 12.327], [1.318, 0.357, 6.515], [1.547, 7.996, 7.305], [1.468, 3.5, 9.971], [3.548, 6.255, 12.329], [1.204, 4.976, 10.616], [7.268, 7.373, 6.22], [4.265, 6.544, 6.902], [4.977, 8.601, 13.702], [5.257, 3.793, 6.913], [1.049, 0.831, 8.052], [5.857, 7.276, 14.077], [5.643, 7.14, 6.259], [7.098, 10.354, 5.984], [4.524, 2.035, 10.498], [3.827, 8.552, 10.384], [0.276, 7.023, 7.588], [2.23, 8.738, 10.283], [6.065, 6.131, 12.896], [0.208, 3.103, 9.073], [8.124, 0.929, 5.322], [0.28, 6.278, 10.922], [9.379, 1.954, 20.189], [0.444, 1.763, 24.247], [0.445, 7.018, 24.245], [5.697, 2.916, 24.669], [10.452, 2.285, 17.326], [3.99, 5.357, 20.511], [9.198, 8.168, 24.67], [9.196, 9.603, 23.141], [0.429, 0.73, 20.558], [5.292, 7.711, 17.551], [2.19, 8.166, 24.671], [7.444, 7.019, 24.25], [7.444, 0.514, 22.661], [3.944, 0.514, 22.659], [2.195, 4.352, 23.148], [5.695, 8.167, 24.678], [9.195, 5.725, 24.619], [5.726, 4.425, 21.098], [5.463, 1.682, 19.865], [10.364, 10.07, 15.226], [5.79, 8.482, 19.326], [2.012, 8.542, 19.421], [7.446, 0.838, 20.213], [2.494, 6.779, 20.22], [7.448, 3.24, 22.854], [3.945, 5.765, 22.663], [0.448, 5.756, 22.666], [2.226, 2.307, 15.562], [0.446, 3.231, 22.856], [3.944, 7.016, 24.25], [5.692, 0.476, 24.615], [2.194, 9.601, 23.14], [2.245, 1.581, 19.959], [0.445, 8.48, 22.847], [2.197, 5.723, 24.62], [5.696, 4.356, 23.144], [5.044, 6.334, 15.183], [3.943, 0.531, 20.545], [7.269, 4.537, 18.864], [5.694, 9.604, 23.146], [9.198, 4.354, 23.148], [7.283, 5.625, 20.544], [2.065, 7.915, 17.555], [9.185, 4.905, 20.945], [9.223, 3.351, 18.39], [5.798, 9.875, 20.96], [2.193, 2.913, 24.677], [4.282, 4.307, 18.795], [3.945, 3.239, 22.859], [7.571, 1.979, 18.422], [9.309, 4.884, 17.074], [3.568, 7.074, 16.472], [2.222, 4.4, 21.047], [9.194, 0.473, 24.614], [3.946, 8.487, 22.861], [0.444, 0.507, 22.662], [7.407, 9.848, 18.798], [3.894, 9.461, 19.231], [7.444, 5.766, 22.666], [9.113, 9.925, 20.911], [9.182, 8.678, 19.138], [9.195, 2.915, 24.674], [5.693, 5.725, 24.618], [0.427, 9.897, 19.03], [7.445, 1.77, 24.243], [0.623, 5.6, 20.564], [7.444, 8.488, 22.859], [2.193, 0.471, 24.612], [3.944, 1.766, 24.244], [5.831, 3.081, 18.106], [2.119, 9.801, 21.077], [2.482, 5.372, 16.522], [9.166, 8.01, 17.266], [10.488, 6.63, 14.876], [2.778, 4.81, 14.014], [2.658, 7.644, 14.888], [0.344, 6.416, 17.053], [4.384, 2.921, 14.348], [5.378, 6.854, 20.366], [0.49, 4.498, 18.931], [0.105, 1.816, 14.907], [1.803, 10.114, 11.021], [7.687, 7.38, 19.612], [7.315, 6.064, 16.584], [6.909, 3.058, 14.076], [1.017, 8.776, 13.761], [10.148, 6.157, 12.41], [8.384, 5.051, 14.266], [2.223, 3.093, 17.92], [0.123, 7.305, 19.556], [6.352, 3.874, 16.423], [8.079, 10.042, 15.897]]}, "structure_after_r2SCAN": {"cell_angstrom": [10.5, 10.5, 30.0], "elements": "O O O O O O Si O O O O Si O Si O O O O O O Si Si O O O Si O O Si Si O O Si O O O Si Si O O O Si O Si O Si O O O O O Si Si Si O O Si Si O Si O Si O Si O O O Si O O O Si O Hf Hf O O Hf O Hf Hf O O Hf O O Hf O O O O O Hf Hf Hf O O O O O O Hf O Hf O O O Hf O Hf O Hf Hf Hf O O Hf O O O O O O Hf O O O O O O O O Hf O O O Hf Hf O O Hf Hf O O O O Ac O Y O O O Y O O Ac Ac Ac O O Ac O O Ac", "tags": "01110010100100101010101110010100001011001011010001100111001001001101110112221122112222222111111122212222122211122111112121111222112112212122211111111111111111111111", "positions_angstrom": [[5.513, 0.102, 5.635], [10.107, 0.842, 10.192], [0.511, 3.962, 13.93], [5.774, 6.984, 10.6], [1.048, 9.253, 6.399], [4.401, 6.578, 8.524], [4.368, 3.433, 9.77], [0.268, 1.223, 5.594], [6.83, 2.122, 11.88], [9.171, 1.807, 7.58], [7.974, 6.078, 5.466], [3.957, 1.67, 15.378], [6.774, 4.021, 6.444], [9.333, 6.546, 8.208], [8.722, 1.65, 15.24], [2.059, 8.61, 8.713], [1.263, 7.616, 11.022], [5.366, 3.629, 8.526], [9.61, 6.517, 9.819], [2.837, 3.448, 9.086], [4.959, 7.769, 9.465], [8.251, 4.642, 6.245], [4.772, 4.534, 10.906], [7.338, 7.682, 14.815], [4.594, 1.749, 16.918], [6.03, 10.327, 8.65], [4.247, 4.987, 6.482], [6.38, 0.184, 10.15], [10.263, 1.562, 8.733], [5.196, 10.122, 13.799], [8.074, 7.434, 7.653], [4.642, 2.486, 6.227], [9.298, 1.867, 5.96], [9.106, 3.44, 5.523], [0.464, 0.674, 12.844], [2.879, 0.58, 6.134], [5.72, 1.197, 11.263], [10.046, 5.287, 13.89], [4.71, 0.629, 8.109], [7.489, 8.835, 5.539], [3.92, 0.14, 14.745], [4.408, 0.924, 6.519], [6.496, 0.221, 14.506], [0.835, 0.896, 11.316], [7.22, 0.104, 7.596], [5.018, 5.977, 11.654], [5.75, 8.758, 8.412], [9.016, 5.047, 7.634], [2.831, 7.26, 6.578], [1.567, 2.362, 11.142], [4.949, 0.231, 12.327], [1.318, 0.357, 6.515], [1.547, 7.996, 7.305], [1.467, 3.492, 9.956], [3.605, 6.238, 12.366], [1.229, 4.986, 10.551], [7.268, 7.373, 6.22], [4.265, 6.544, 6.902], [5.154, 8.498, 13.659], [5.257, 3.793, 6.913], [1.049, 0.831, 8.052], [5.999, 7.16, 14.075], [5.643, 7.14, 6.259], [7.098, 10.354, 5.984], [4.527, 2.019, 10.514], [3.838, 8.534, 10.387], [0.276, 7.023, 7.588], [2.244, 8.728, 10.277], [6.15, 6.047, 12.859], [0.205, 3.102, 9.056], [8.124, 0.929, 5.322], [0.302, 6.264, 10.91], [9.546, 1.643, 20.191], [0.636, 1.484, 24.315], [0.636, 6.739, 24.313], [5.889, 2.637, 24.736], [10.656, 2.014, 17.336], [4.183, 5.058, 20.571], [9.39, 7.889, 24.738], [9.387, 9.324, 23.209], [0.609, 0.434, 20.603], [5.471, 7.434, 17.656], [2.381, 7.887, 24.739], [7.636, 6.74, 24.318], [7.636, 0.235, 22.728], [4.135, 0.235, 22.726], [2.386, 4.073, 23.216], [5.886, 7.888, 24.746], [9.386, 5.446, 24.687], [5.92, 4.132, 21.178], [5.671, 1.38, 19.918], [10.533, 9.939, 15.235], [5.988, 8.187, 19.412], [2.197, 8.24, 19.497], [7.636, 0.577, 20.203], [2.684, 6.462, 20.268], [7.64, 2.961, 22.922], [4.136, 5.486, 22.731], [0.639, 5.478, 22.734], [2.408, 2.159, 15.552], [0.638, 2.952, 22.924], [4.136, 6.737, 24.318], [5.883, 0.197, 24.683], [2.385, 9.322, 23.208], [2.433, 1.274, 20.011], [0.636, 8.202, 22.915], [2.389, 5.444, 24.688], [5.888, 4.077, 23.212], [5.212, 6.199, 15.182], [4.139, 0.246, 20.595], [7.474, 4.243, 18.932], [5.886, 9.325, 23.214], [9.39, 4.075, 23.215], [7.477, 5.326, 20.589], [2.264, 7.65, 17.649], [9.37, 4.624, 21.06], [9.41, 3.086, 18.334], [5.976, 9.577, 21.044], [2.384, 2.634, 24.744], [4.474, 4.022, 18.869], [4.136, 2.96, 22.927], [7.742, 1.687, 18.396], [9.53, 4.672, 17.105], [3.765, 6.849, 16.521], [2.416, 4.109, 21.128], [9.385, 0.194, 24.682], [4.137, 8.208, 22.929], [0.636, 0.228, 22.73], [7.6, 9.56, 18.854], [4.082, 9.178, 19.311], [7.635, 5.487, 22.734], [9.32, 9.636, 20.991], [9.378, 8.381, 19.197], [9.386, 2.636, 24.741], [5.884, 5.446, 24.686], [0.621, 9.6, 19.1], [7.636, 1.491, 24.311], [0.805, 5.29, 20.614], [7.635, 8.209, 22.927], [2.385, 0.192, 24.68], [4.135, 1.487, 24.312], [6.027, 2.838, 18.103], [2.307, 9.508, 21.16], [2.659, 5.154, 16.554], [9.387, 7.775, 17.322], [10.749, 6.43, 14.853], [2.925, 4.632, 14.019], [2.845, 7.528, 15.005], [0.563, 6.21, 17.008], [4.587, 2.771, 14.374], [5.577, 6.549, 20.44], [0.628, 4.159, 19.026], [0.276, 1.657, 14.908], [1.838, 10.121, 10.975], [7.882, 7.09, 19.676], [7.515, 5.911, 16.592], [7.106, 2.908, 14.069], [1.24, 8.655, 13.773], [10.208, 6.074, 12.401], [8.538, 4.974, 14.304], [2.411, 2.837, 17.956], [0.311, 7.018, 19.658], [6.537, 3.696, 16.472], [8.254, 9.929, 15.959]]}, "run_times": ["melt and quench of 2 cells with the learned potential PET-MAD, 64 runs (164 atoms): 2,298 to 8,428 s each on 4 vCPUs (AMD EPYC, Intel Xeon).", "r²SCAN relaxation, 128 runs (164 atoms): 363 to 3,059 s each on 16 vCPUs (AMD EPYC, Intel Xeon).", "HSE06 single point, 4 runs (164 atoms): 1,008 to 1,417 s each on 16 vCPUs (AMD EPYC, Intel Xeon)."]}